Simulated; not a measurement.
{"formula": "Dy2CuB8O16", "space_group": "P2_1/c", "property": "vacancy", "of": {"defect": "Cu vacancy", "charge": 0}, "method": {"name": "r²SCAN supercell, relaxed in a fixed cell", "program": "our DFT code", "known_error": "In 25 pure metals the vacancy's energy was 0.3 eV from the measured one on average and up to 1.1 eV off, and five vacancies other than O's in compounds with a gap were 0.2 to 1.1 eV too low; no alloy or metallic compound was checked, and of magnetic compounds only two oxides, whose O vacancies were 0.3 and 0.9 eV too high."}, "notes": ["It is in a ferromagnetic supercell of 108 atoms that repeats every 10.4 Å.", "The 4f electrons of Dy are held in the core, so a vacancy's electrons or holes can't change their number here. If they do in the real crystal, the vacancy takes less energy.", "In the compound the chemical potential of Cu is at most its element's, and wherever it is lower, the vacancy costs less by as much.", "Only the neutral defect was calculated, though in a crystal with a gap a charged one may cost less.", "The remaining notes are on the crystal's structure and ground state.", "Dy is calculated as trivalent, with its 4f electrons held in the core, so their moment and levels are left out. Its PAW file is pslibrary's, regenerated with an added f projector that was set by agreement with VASP.", "r²SCAN can choose the wrong magnetic order, or give one to a crystal that really has none."], "caution": "Some of these results are doubtful; see the notes after them.", "structure": {"cell": {"a": 10.203, "b": 8.424, "c": 6.149, "beta": 90.28}, "sites": [["Dy", "4e", 0.3179, 0.0057, 0.0042], ["Cu", "2a", 0, 0, 0], ["B", "4e", 0.1187, 0.1915, 0.3835], ["B", "4e", 0.126, 0.6938, 0.1208], ["B", "4e", 0.3061, 0.0031, 0.505], ["B", "4e", 0.5, 0.6825, 0.8855], ["O", "4e", 0.0039, 0.6252, 0.1494], ["O", "4e", 0.1366, 0.156, 0.9383], ["O", "4e", 0.1416, 0.6537, 0.5652], ["O", "4e", 0.2254, 0.0922, 0.3508], ["O", "4e", 0.2339, 0.5962, 0.157], ["O", "4e", 0.3794, 0.1098, 0.6526], ["O", "4e", 0.3894, 0.5887, 0.8563], ["O", "4e", 0.4938, 0.6628, 0.4365]], "relaxed_in": "r²SCAN", "starting_structure": "a measured one from the Crystallography Open Database"}, "values": {"formation_energy_with_its_atom_put_in_its_element_eV": 3.81, "the_same_with_no_atom_moved_eV": 4.86, "element_as": "fcc Cu (space group Fm-3m)", "change_of_net_moment_without_4f_moments_muB": 1.0}, "ground_state": {"method": "r²SCAN", "program": "our DFT code", "energy_above_hull_meV_per_atom": 23, "magnetic_order_without_4f_moments": "ferromagnetic", "kind_of_order_is_decided_in_this_method": false}, "notes_on_the_results": {"notes": ["Relaxing moves the nearest atoms: 4 O by 0.17 Å outwards on average.", "The crystal's gap in r²SCAN is 1.82 eV, and the vacancy leaves 1.0 empty states in it, about 0.5 eV above the valence band, and 2.0 empty states in it, about 1.2 eV above the valence band, and 2.0 holes in the valence band or near it. Electrons or holes crowd the band of so small a cell, and an estimate of that, 0.79 eV, has been taken off the energy. Even so, the vacancy's energy can lie 0.5 eV from a lone one's.", "Many real oxides, nitrides and halides trap a hole on one or two anions beside a cation's vacancy, and a functional without exact exchange tends to spread it. So such a vacancy's empty levels may lie much deeper in the gap, and nothing here shows that it is a shallow acceptor.", "A learned potential (PET-OMat) gave DFT its first guess, and found no other low minimum by pushing the atoms around this vacancy. Four further starting structures for DFT had a new bond between two of the vacancy's anions. One of those gave the lowest form, though those anions moved apart again. Also relaxed: the same site from its first guess, 0.32 eV higher, but 0.14 eV lower without our estimates for crowded bands (its largest move is O's 0.24 Å); the same site from a starting structure with bonded anions, 1.35 eV higher (its largest move is O's 0.77 Å and its shortest new contact is O–O at 1.47 Å).", "The remaining notes are on the crystal's structure and ground state.", "The magnetic order is undecided, since the lowest states are too close to rank with confidence.", "The gap depends on the order: in r²SCAN and on the same k-points, another state, with opposed spins and no net moment, has a gap that is 0.08 eV wider.", "Without a U, the gap in r²SCAN of a compound with moments on an open d shell can be several times too narrow."]}, "run_times": {"this_property": ["The learned potential PET-OMat, relaxations of a supercell with a vacancy (107 atoms, 1 defect position): 2.4 min on 16 vCPUs (AMD EPYC).", "Our DFT code, r²SCAN relaxation in a fixed cell, 6 runs (9 k-points, spin-polarised): from 78 s (108 atoms, 7 steps) to 2.8 min (107 atoms, 11 steps) on 16 vCPUs (AMD EPYC), summing to 13 min.", "Our DFT code, r²SCAN single point, 10 runs (spin-polarised): from 11 s (54 atoms, 18 k-points) to 92 s (107 atoms, 16 k-points) on 16 vCPUs (AMD EPYC), summing to 8.2 min.", "Together these used 6.2 vCPU-hours.", "Its runs, timed or not, include those on the perfect crystal, but not any shared ones behind its element's energy."]}}